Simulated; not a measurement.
{"formula": "Bi14Mo5O36", "space_group": "C2", "property": "point defect", "of": {"defect": "Sn on Bi's site", "site": ["Bi", "4c", 0.2414, 0.0032, 0.8111]}, "method": {"name": "HSE06 supercell at one k-point, with the atoms held where r²SCAN left them after a search in PBEsol, and corrected for its size", "program": "VASP 6.6.1, with our DFT code for the band gap and the permittivities, and pydefect 0.10.1 for the correction", "known_error": "Twenty donors' levels were 0.13 eV from measured ones on average, but the eight deeper than 0.1 eV were 0.3 off and the worst 1.2."}, "notes": ["Only the nearest neighbours are listed, so longer bonds may be left out.", "In such a compound of Bi and Mo, HSE06's gap may be too wide as well as too narrow, and the levels' depths err with it."], "structure": {"cell": {"a": 34.482, "b": 5.665, "c": 8.664, "beta": 99.48}, "sites": [["Bi", "4c", 0.0263, 0, 0.327], ["Bi", "4c", 0.0518, 0.5, 0.6067], ["Bi", "4c", 0.1049, 0.4772, 0.2676], ["Bi", "4c", 0.1301, 0.9735, 0.557], ["Bi", "4c", 0.1805, 0.0077, 0.2252], ["Bi", "4c", 0.2101, 0.5616, 0.5322], ["Bi", "4c", 0.2414, 0.0032, 0.8111], ["Mo", "2a", 0, 0.4906, 0], ["Mo", "4c", 0.0813, 0.9862, 0.94], ["Mo", "4c", 0.1611, 0.5157, 0.9007], ["O", "2b", 0, 0.2136, 0.5], ["O", "2b", 0, 0.7106, 0.5], ["O", "4c", 0.0137, 0.3199, 0.8451], ["O", "4c", 0.0393, 0.6707, 0.0896], ["O", "4c", 0.0451, 0.8552, 0.7942], ["O", "4c", 0.0683, 0.1389, 0.1049], ["O", "4c", 0.0733, 0.2666, 0.4287], ["O", "4c", 0.0764, 0.7555, 0.4466], ["O", "4c", 0.1052, 0.1895, 0.8351], ["O", "4c", 0.1181, 0.7768, 0.0165], ["O", "4c", 0.1282, 0.6139, 0.7291], ["O", "4c", 0.1497, 0.2128, 0.3777], ["O", "4c", 0.1525, 0.7272, 0.3924], ["O", "4c", 0.1559, 0.3711, 0.0839], ["O", "4c", 0.1918, 0.3157, 0.819], ["O", "4c", 0.195, 0.7467, 0.9577], ["O", "4c", 0.198, 0.9095, 0.6251], ["O", "4c", 0.2317, 0.7313, 0.3422], ["O", "4c", 0.2329, 0.2142, 0.3064]], "relaxed_in": "r²SCAN", "starting_structure": "a calculated one from the Materials Project"}, "values": {"host_band_gap_eV": 3.64, "stable_charges": [1, -1], "transition_levels": [{"charges": "+1/-1", "above_valence_band_eV": 2.09, "below_conduction_band_eV": 1.54}]}, "ground_state": {"method": "r²SCAN", "program": "our DFT code", "energy_above_hull_meV_per_atom": 1, "magnetic_order": "none"}, "notes_on_the_results": {"notes": ["Charges from +1 to −1 were calculated, in a supercell of 110 atoms whose images lie 10.4 Å apart. There, at one mean-value k-point, away from Γ, VASP relaxed ten defect structures with PBEsol, and then, with r²SCAN, the best at each charge that the defect held. A relaxation stops, often at its first step in the second functional, once it is predicted to gain under 4 meV more in the first or 8 meV in the second, and that gain is counted. One that runs out of steps may have up to 50 meV left. The size correction (after Kumagai and Oba) uses a static permittivity of 28 to 43 by axis. Of three sites it is on the one that is lowest at a charge of −1, by 0.53 and 0.70 eV in PBEsol. Its other charges were started only there, and on another site its levels may differ. Of the seven sites that Bi has, only three were calculated.", "VASP then ran HSE06 on three of the defect's structures and on the perfect cell, with the atoms held. Those are the states that were stable in r²SCAN or might become so, and the hybrid hasn't tested any other charge. The valence-band top is the perfect cell's highest level, moved by r²SCAN's step from its k-point to the true top, and the gap of 3.6 eV is HSE06's by our DFT code. These values leave out spin–orbit coupling, which narrows the ground state's gap by 0.10 eV.", "As the Fermi level rises through the gap, the defect's charge goes from +1 to −1. (+1/−1) lies 2.09 eV above the valence-band top and 1.54 eV below the conduction-band bottom. It takes more than one electron at once (negative U), and there the charge 0 lies 0.48 eV higher.", "Counting from the valence-band top, the study from r²SCAN's energies, in the same gap, has (+1/−1) at 2.04 eV.", "At a charge of −1, it has 4 O at 2.07 to 2.59 Å, where Bi had 4 O at 2.08 to 2.47 Å. At a charge of +1, it has 6 O at 2.03 to 2.20 Å, where Bi had 4 O at 2.08 to 2.47 Å, and one O atom has moved 1.0 Å towards the defect's site.", "The remaining notes are on the crystal's structure and ground state.", "Without spin–orbit coupling, a wide gap in r²SCAN of an oxide of Bi is typically within about 10% of the measured edge of absorption."]}, "run_times": {"this_property": ["Our DFT code, r²SCAN single point (55 atoms, 60 k-points): 52 s on 16 vCPUs (AMD EPYC).", "Our DFT code, HSE06 single point with band energies (55 atoms, 15 k-points, bands at 6 k-points): 11 min on 32 vCPUs (AMD EPYC).", "Our DFT code, r²SCAN single point with band energies (55 atoms, 25 k-points, bands at 4 k-points): 28 s on 16 vCPUs (AMD EPYC).", "Our DFT code, r²SCAN DFPT Γ-point phonons, permittivity and Born charges with their ground state (55 atoms, 25 k-points, further k-points of its own for the field's response): 16 min on 16 vCPUs (AMD EPYC).", "pydefect, finite-size charge corrections, 11 runs: 2 to 4 s each on 4 vCPUs, summing to 30 s.", "Its runs, timed or not, include those on the perfect crystal, and the semilocal search for the defect's structures."]}}